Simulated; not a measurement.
{"formula": "Cd3ZnO4", "space_group": "Pmn2_1", "property": "point defect", "of": {"defect": "O vacancy", "site": ["O", "4b", 0.233, 0.6771, 0.6003]}, "method": {"name": "r²SCAN supercell at one k-point, searched from several starting structures in PBEsol, relaxed in VASP, given its energies by single points in our DFT code, corrected for its size, and set against HSE06's band edges", "program": "VASP 6.6.1 for the supercells' structures, with our DFT code for their energies, our DFT code for the band edges and the permittivity, and pydefect 0.10.1 for the correction", "known_error": "Seven anion vacancies' levels were 0.6 eV from measured ones on average; formation energies were 0.5 eV off for Schottky and Frenkel pairs, nearly all in halides, and a like calculation of neutral oxygen vacancies was 0.8 eV off. All those tests but the oxygen vacancies' had VASP's energies for the supercells, and not our DFT code's. The cells weren't relaxed again in our DFT code, which would usually change the energies only slightly."}, "notes": ["The remaining notes are on the crystal's structure and ground state.", "The gap of an oxide of Zn, Cd, In or tetravalent Sn in r²SCAN is often half the real one."], "caution": "Some of these results are doubtful; see the notes after them.", "values": {"host_band_gap_eV": 1.3, "stable_charges": [2, 1, 0], "further_charges_may_be_stable": true, "transition_levels": [{"charges": "+2/+1", "above_valence_band_eV": 1.26, "below_conduction_band_eV": 0.05, "kind": "shallow donor"}, {"charges": "+1/0", "above_valence_band_eV": 1.27, "below_conduction_band_eV": 0.03}], "formation_energy_with_fermi_level_at_valence_band_top_eV": {"+2": -2.18, "+1": -0.92, "0": 0.34}, "formation_energy_with_fermi_level_in_mid_gap_eV": -0.88, "growth_for_these_energies": {"favours_the_defect": "most", "chemical_potentials_from_elements_at_0_K_eV": {"O": -2.51}, "in_equilibrium_with": ["the phases into which the crystal would decompose, in its place", "elemental Cd", "solid CdO from the Materials Project"]}, "opposite_growth": {"chemical_potentials_from_elements_at_0_K_eV": {"O": -1.1}, "in_equilibrium_with": ["the phases into which the crystal would decompose, in its place", "O₂ gas at 1000 K and 1 bar"], "adds_to_formation_energy_eV": 1.41}}, "structure": {"cell": {"a": 7.052, "b": 6.117, "c": 5.57}, "sites": [["Cd", "2a", 0, 0.1581, 0], ["Cd", "4b", 0.2477, 0.3307, 0.498], ["Zn", "2a", 0, 0.8292, 0.4963], ["O", "2a", 0, 0.1361, 0.6028], ["O", "2a", 0, 0.8259, 0.1433], ["O", "4b", 0.233, 0.6771, 0.6003]], "relaxed_in": "r²SCAN", "starting_structure": "a calculated one from the Alexandria database"}, "ground_state": {"method": "r²SCAN", "program": "our DFT code", "energy_above_hull_meV_per_atom": 62, "magnetic_order": "none"}, "notes_on_the_results": {"notes": ["Charges from +2 to 0 were calculated, in a supercell of 64 atoms whose images lie 10.9 Å apart. There, at one mean-value k-point, away from Γ, VASP relaxed nine defect structures with PBEsol, and then, with r²SCAN, the best at each charge that the defect held. A relaxation stops, often at its first step in the second functional, once it is predicted to gain under 4 meV more in the first or 8 meV in the second, and that gain is counted. One that runs out of steps may have up to 50 meV left. The size correction (after Kumagai and Oba) uses a static permittivity of 10.8 to 11.8 by axis, from our DFT code's perturbation theory with r²SCAN. That functional gives this crystal a direct gap of only 0.27 eV, so the permittivity is a rough one, from a coarse k-mesh that avoids the points of high symmetry. Of three sites it is on the one that is lowest at a charge of +2, by 0.06 and 0.07 eV in PBEsol. Its other charges were started only there, and on another site its levels may differ.", "Aligned by the mean electrostatic potential, HSE06's valence-band top lies 0.73 eV below r²SCAN's, and its conduction-band bottom 0.31 eV above r²SCAN's, whose gap is 0.26 eV with the supercell's settings. Unless it is said below, a deep level stays put while those edges move, so its depth changes by that edge's shift.", "The formation energies and levels are from single points in our DFT code with r²SCAN, at the same k-point, on the structures that VASP relaxed: the perfect cell's and the defect's at charges of +2, +1 and 0. The elements' energies are our DFT code's too, as the chemical potentials are. The structures, the spins, the orbitals that decide which states count and the band masses are VASP's. So are r²SCAN's own gap and band edges above.", "The level (+2/+1) is shallow: no deeper state of its electron was found by a search that began in PBEsol, and a hydrogen-like model with a calculated band mass of 0.11 free-electron masses binds it by roughly 0.046 eV.", "At a charge of +2, its nearest Zn (at first 1.98 Å away) moves about 0.5 Å outwards, and its 3 nearest Cd (at first 2.21 Å away) move about 0.45 Å outwards. At a charge of 0, its nearest Zn (at first 1.98 Å away) moves about 0.3 Å outwards, and its 3 nearest Cd (at first 2.21 Å away) move about 0.3 Å inwards.", "These energies put the crystal 62 meV per atom above its competing phases of other formulas, so it is taken as level with them, which narrows the chemical potentials' range or fixes them.", "No run was made at a negative charge, since the search stops where PBEsol shows no level of the defect's own for more electrons, so such a state isn't ruled out.", "O₂ is taken as no richer than at 1000 K and 1 bar, and all else is at 0 K. With the Fermi level less than 1.09 eV above the valence-band top its energy is below zero, so it would form until it had pushed the Fermi level back. No growth is in equilibrium with so unstable a crystal. Its own atoms' chemical potentials are on average 0.06 eV higher than those that are used, and one element's may be many times that, which would shift the formation energies, but not the levels."]}, "run_times": {"this_property": ["Our DFT code, r²SCAN single point (16 atoms, 48 k-points): 9 s on 4 vCPUs (AMD EPYC 9R45).", "Our DFT code, HSE06 single point (16 atoms, 64 k-points): 3.6 min on 16 vCPUs (AMD EPYC 7R43).", "Our DFT code, r²SCAN single point with band energies (16 atoms, 72 k-points, bands at 4 k-points): 23 s on 4 vCPUs (Intel Xeon 6975P-C).", "Our DFT code, r²SCAN DFPT permittivity and Born charges with their ground state (16 atoms, 36 k-points): 8.4 min on 4 vCPUs (AMD EPYC 9R45).", "Our DFT code, r²SCAN DFPT Γ-point phonons with their ground state (16 atoms, 36 k-points): 23 min on 16 vCPUs (AMD EPYC).", "pydefect, finite-size charge corrections, 8 runs: 2 to 4 s each on 4 vCPUs, summing to 25 s.", "Our DFT code, r²SCAN single point, 4 runs (1 k-point): from 31 s (63 atoms, charged cell) to 2.1 min (63 atoms, spin-polarised, charged cell) on 4 vCPUs (Intel Xeon), summing to 4.7 min.", "Its runs, timed or not, include those on the perfect crystal, and any on an element, but not those behind its hull of competing phases."]}}